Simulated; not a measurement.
{"formula": "CrS", "space_group": "P6_3/mmc", "property": "relaxed structure and ground state", "method": {"name": "rVV10", "program": "VASP 6.6.1", "in_general": "The crystal is relaxed with density functional theory in VASP, a plane-wave PAW code, using rVV10, a nonlocal van der Waals functional, with spin. DFT starts from a learned potential's guess (PET-MAD or PET-OMat) where that lies near the starting structure, and from the starting structure too where the guess goes far. A few collinear magnetic orders are tried wherever a moment survives, and the relaxation keeps the starting symmetry unless such an order lowers it. All this is at 0 K, for perfectly ordered crystals, without zero-point energy, spin–orbit coupling or a Hubbard U. VASP gives the energies, forces and stresses, and our own optimiser moves the atoms and the cell, with the stress corrected for the finite cutoff.", "caveats": ["This functional's exchange is a GGA's, which makes a magnetic insulator's gap far too narrow, or closes it. In our test rev-vdW-DF2 gave NiCl₂ 1.0 eV, where HSE06 gave 4.2.", "The ground state's runs didn't search the filling of the open d or f shell, so a state of lower energy, perhaps with a gap, may have been missed."]}, "notes": ["This functional's exchange is a GGA's, which makes a magnetic insulator's gap far too narrow, or closes it. In our test rev-vdW-DF2 gave NiCl₂ 1.0 eV, where HSE06 gave 4.2."], "caution": "Some of these results are doubtful; see the notes after them.", "structure": {"cell": {"a": 3.501, "c": 5.915}, "sites": [["Cr", "2a", 0, 0, 0], ["S", "2c", "1/3", "2/3", 0.25]], "relaxed_in": "rVV10", "starting_structure": "a measured one from the Crystallography Open Database", "before_relaxation": {"space_group": "C2/c", "cell": {"a": 3.826, "b": 5.913, "c": 6.089, "beta": 101.6}, "sites": [["Cr", "4a", 0, 0, 0], ["S", "4e", 0, 0.32, 0.25]]}}, "values": {"volume_Å3_per_atom": 15.7, "density_g_per_cm3": 4.45, "formation_energy_eV_per_atom": -0.49, "band_gap_eV": 0.0, "magnetic_order": "antiferromagnetic", "net_spin_moment_μB_per_formula_unit": 0.0, "largest_atomic_spin_moment_μB": 2.99}, "measured": ["The calculation began from the structure of COD 9007443 (Jellinek, Acta Crystallographica, 1957, doi:10.1107/S0365110X57002200)."], "notes_on_the_results": {"notes": ["Relaxed CrS: space group P6_3/mmc, 4 atoms in the primitive cell, 15.70 Å³ per atom, 4.45 g/cm³", "The crystal began in space group C2/c with 4 atoms in the primitive cell, and ended within 0.03 Å of this higher symmetry.", "Neighbours: Cr has 6 S at 2.50 Å and 2 Cr at 2.96 Å [CrS₆ octahedron]. S has 6 Cr at 2.50 Å.", "DFT ends in this structure both from the starting structure and from a learned potential's guess.", "Formation energy: −0.490 eV per atom, from antiferromagnetic bcc Cr (space group Im-3m) and orthorhombic S₈ (space group Fddd).", "Magnetism: antiferromagnetic, with no net moment. Spins are opposed in all of the Cr–Cr pairs at 2.96 Å and in 2/3 at 3.50 Å. The moments within atomic spheres, whose radii are about 0.4 of each atom's shortest bond and so grow with it, are Cr ±2.99 μB.", "This is the lowest state found from 16 collinear starts. On the structure relaxed from parallel spins, rougher runs with fewer k-points give the states these energies in meV per Cr, by the share of Cr–Cr pairs that are opposed: this order (all at 2.88 Å, 2/3 at 3.51 Å, 1/3 at 4.54 Å and 1/3 at 6.08 Å), −87; all at 2.88 Å, 2/3 at 3.51 Å, 1/3 at 4.54 Å and 2/3 at 6.08 Å, −80; all at 2.88 Å, 1/3 at 3.51 Å, 2/3 at 4.54 Å and 2/3 at 6.08 Å, −62; all at 2.88 Å, none at 3.51 Å, all at 4.54 Å and none at 6.08 Å, −57; parallel, 0. With each relaxed and with the full k-points, this state lies 107 meV per Cr below parallel spins. The list leaves out further states, from −52 up.", "By our own fit to the orders' energies, the couplings compete. So a non-collinear order, which this search leaves out, may be lower on the undistorted crystal, although this order's distortion can make up for that.", "This order shifts atoms by up to 0.09 Å, which is averaged out in the structure above. Before that averaging, Cr has 6 S (2 at 2.47, 2 at 2.50 and 2 at 2.55 Å).", "Band gap (rVV10): none, so it is a metal. The density of states at the Fermi level, averaged over about 0.1 eV, is 0.64 per eV per atom."], "on_the_method": {"caveats": ["By our own fit to the orders' energies, the couplings compete. So a non-collinear order, which this search leaves out, may be lower on the undistorted crystal, although this order's distortion can make up for that."]}}, "run_times": {"this_calculation": ["VASP, rVV10 single point, 17 runs (light settings): from 25 s (4 atoms, 63 k-points, spin-polarised) to 2.3 min (8 atoms, 192 k-points, spin-polarised) on 16 vCPUs, summing to 19 min.", "VASP, rVV10 single point, 5 runs (16 atoms, 192 k-points, spin-polarised, light settings): 3.1 to 4.5 min each on 32 vCPUs, summing to 19 min.", "The learned potential PET-OMat, finite-difference Hessian to precondition DFT's relaxation, 16 runs: from 5 s (4 atoms) to 9 s (8 atoms) on 4 vCPUs, summing to 1.9 min.", "VASP, rVV10 relaxation, 13 runs (spin-polarised): from 92 s (4 atoms, 120 k-points, 3 steps) to 55 min (8 atoms, 1,024 k-points, 4 steps) on 16 vCPUs, summing to 3.1 h.", "VASP, rVV10 relaxation, 3 runs (16 atoms, spin-polarised): from 17 min (90 k-points, 4 steps) to 1.7 h (512 k-points, 3 steps) on 32 vCPUs, summing to 2.4 h.", "VASP, rVV10 single point with band energies (16 atoms, 512 k-points, bands at 265 k-points, spin-polarised): 42 min on 32 vCPUs (AMD EPYC).", "Together these used 164 vCPU-hours."]}}